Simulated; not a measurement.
{"series": "Crystals in P6/mmm with 2 B and 1 X in the primitive cell: Hall coefficients", "what_changes": "the element X, and at times its site or the structure's type", "about": "These values are gathered from the members' own records, and the series may have further members that aren't given here. A pair of members is compared in the methods that have both. The methods disagree on it if two put it in opposite orders, each by more than any stated margin, and it's otherwise too close to tell if one is within that margin. Signs are counted likewise. A percentage is null where the mean size is within the margin. Agreement between methods doesn't show that they're right.", "quantities": [{"quantity": "the mean weak-field Hall coefficient at 295 K, for equal mean free paths, in 1e-10 m³/C", "methods_and_checks": ["Plane-wave PAW DFT, on perfect crystals at zero pressure, some of which may really be disordered, or stable only at another pressure or temperature. The main method is r²SCAN. Every method takes the main one's 0 K lattice. The transport is semiclassical, and the scattering isn't calculated: all states are assumed to have equal paths. The mean is a third of the Hall tensor's trace, and is negative for electrons. Our Hall coefficients missed their lab check, which was fixed beforehand for equal paths. In 15 nonmagnetic compounds at room temperature, two of them silicides and none an aluminide, the main method's differed from the measured ones by a median 59%, with one sign wrong, and 5 of 14 elements' signs were wrong too. For equal times the compounds' differed by 57%, with no sign wrong. With the phonons' own scattering they differed by 39%, with no sign wrong, in the 14 that gave a value. Most of the measurements are of films or were read off figures, and three doubtful ones were left out. Other studies of three of our worst misses, which we looked for only afterwards, differ from those used by up to tenfold and lie nearer to ours, so these figures may overstate our errors up to twofold."], "members": [{"member": "MgB2 (P6/mmm)", "r²SCAN": 0.962, "PBEsol": 0.91, "LAK": 0.989, "HSE06": 1.09}, {"member": "AlB2 (P6/mmm)", "r²SCAN": -1.28, "PBEsol": -1.25, "LAK": -1.27, "HSE06": -1.32}, {"member": "ScB2 (P6/mmm)", "note": "For a field along at least one axis, the Hall coefficient's sign depends on the scattering. In r²SCAN its bands' parts of the mean Hall coefficient for equal paths nearly cancel, so unequal scattering could change even its sign.", "r²SCAN": 0.118, "PBEsol": 0.094, "LAK": 0.011, "HSE06": -0.053}, {"member": "TiB2 (P6/mmm)", "r²SCAN": -19.7, "PBEsol": -20.5, "LAK": -18.4, "HSE06": -18.3}, {"member": "VB2 (P6/mmm)", "note": "In HSE06 the program warned of a possible lower state, with a gap or unpaired spins, though true metals can get that warning too. None was searched for. In r²SCAN its bands' parts of the mean Hall coefficient for equal paths nearly cancel, so unequal scattering could change even its sign.", "r²SCAN": -0.207, "PBEsol": -0.381, "LAK": -0.248, "HSE06": 0.061}, {"member": "YB2 (P6/mmm)", "note": "The mean Hall coefficient's sign depends on the scattering: r²SCAN's for equal paths is the opposite of that for the phonons' own scattering in RPBE, and so may be wrong.", "r²SCAN": 0.457, "PBEsol": 0.366, "LAK": 0.373, "HSE06": 0.106, "r²SCAN with spin–orbit coupling": 0.457}, {"member": "ZrB2 (P6/mmm)", "r²SCAN": -16.8, "PBEsol": -17.6, "LAK": -15.9, "HSE06": -16.0, "r²SCAN with spin–orbit coupling": -17.0}, {"member": "NbB2 (P6/mmm)", "r²SCAN": -1.2, "PBEsol": -1.21, "LAK": -1.2, "HSE06": -1.2, "r²SCAN with spin–orbit coupling": -1.21}, {"member": "LuB2 (P6/mmm)", "note": "In r²SCAN its bands' parts of the mean Hall coefficient for equal paths nearly cancel, so unequal scattering could change even its sign.", "r²SCAN": 0.079, "PBEsol": 0.156, "LAK": -0.034, "HSE06": -0.233, "r²SCAN with spin–orbit coupling": 0.076}, {"member": "HfB2 (P6/mmm)", "r²SCAN": -14.7, "PBEsol": -15.3, "LAK": -13.6, "HSE06": -13.9, "r²SCAN with spin–orbit coupling": -15.9}, {"member": "TaB2 (P6/mmm)", "r²SCAN": -1.13, "PBEsol": -1.14, "LAK": -1.11, "HSE06": -1.12, "r²SCAN with spin–orbit coupling": -1.17}], "agreement": {"margin": 0.05, "all methods": {"on_each_member's_sign": {"agree": 8, "disagree": 3}, "on_each_pair's_order": {"agree": 49, "disagree": 3, "too_close_to_tell": 3}}, "PBEsol against r²SCAN": {"on_each_member's_sign": {"agree": 11, "disagree": 0}, "on_each_pair's_order": {"agree": 53, "disagree": 0, "too_close_to_tell": 2}, "mean_difference": -0.223, "mean_absolute_difference_as_percent_of_the_mean_size": 4.7, "mean_absolute_difference_in_changes_between_members_as_percent_of_their_mean_size": 4.5}, "LAK against r²SCAN": {"on_each_member's_sign": {"agree": 9, "disagree": 0, "too_close_to_tell": 2}, "on_each_pair's_order": {"agree": 54, "disagree": 0, "too_close_to_tell": 1}, "mean_difference": 0.274, "mean_absolute_difference_as_percent_of_the_mean_size": 6.5, "mean_absolute_difference_in_changes_between_members_as_percent_of_their_mean_size": 6.8}, "HSE06 against r²SCAN": {"on_each_member's_sign": {"agree": 8, "disagree": 3}, "on_each_pair's_order": {"agree": 51, "disagree": 2, "too_close_to_tell": 2}, "mean_difference": 0.23, "mean_absolute_difference_as_percent_of_the_mean_size": 7.6, "mean_absolute_difference_in_changes_between_members_as_percent_of_their_mean_size": 7.6}, "r²SCAN with spin–orbit coupling against r²SCAN": {"on_each_member's_sign": {"agree": 6, "disagree": 0}, "on_each_pair's_order": {"agree": 14, "disagree": 0, "too_close_to_tell": 1}, "mean_difference": -0.242, "mean_absolute_difference_as_percent_of_the_mean_size": 4.2, "mean_absolute_difference_in_changes_between_members_as_percent_of_their_mean_size": 5.1}}}, {"quantity": "the mean weak-field Hall coefficient at 295 K, for equal relaxation times, in 1e-10 m³/C", "methods_and_checks": ["Plane-wave PAW DFT, on perfect crystals at zero pressure, some of which may really be disordered, or stable only at another pressure or temperature. The main method is r²SCAN. Every method takes the main one's 0 K lattice. The transport is semiclassical, and the scattering isn't calculated: all states are assumed to have equal times. The mean is a third of the Hall tensor's trace, and is negative for electrons. Our Hall coefficients missed their lab check, which was fixed beforehand for equal paths. In 15 nonmagnetic compounds at room temperature, two of them silicides and none an aluminide, the main method's differed from the measured ones by a median 59%, with one sign wrong, and 5 of 14 elements' signs were wrong too. For equal times the compounds' differed by 57%, with no sign wrong. With the phonons' own scattering they differed by 39%, with no sign wrong, in the 14 that gave a value. Most of the measurements are of films or were read off figures, and three doubtful ones were left out. Other studies of three of our worst misses, which we looked for only afterwards, differ from those used by up to tenfold and lie nearer to ours, so these figures may overstate our errors up to twofold."], "members": [{"member": "MgB2 (P6/mmm)", "r²SCAN": 0.288, "PBEsol": 0.242, "LAK": 0.307, "HSE06": 0.366}, {"member": "AlB2 (P6/mmm)", "r²SCAN": -0.69, "PBEsol": -0.778, "LAK": -0.673, "HSE06": -0.741}, {"member": "ScB2 (P6/mmm)", "note": "For a field along at least one axis, the Hall coefficient's sign depends on the scattering. In r²SCAN its bands' parts of the mean Hall coefficient for equal paths nearly cancel, so unequal scattering could change even its sign.", "r²SCAN": 0.86, "PBEsol": 0.815, "LAK": 0.687, "HSE06": 0.543}, {"member": "TiB2 (P6/mmm)", "r²SCAN": -27.6, "PBEsol": -28.6, "LAK": -24.8, "HSE06": -23.9}, {"member": "VB2 (P6/mmm)", "note": "In HSE06 the program warned of a possible lower state, with a gap or unpaired spins, though true metals can get that warning too. None was searched for. In r²SCAN its bands' parts of the mean Hall coefficient for equal paths nearly cancel, so unequal scattering could change even its sign.", "r²SCAN": -1.09, "PBEsol": -1.04, "LAK": -1.11, "HSE06": -1.1}, {"member": "YB2 (P6/mmm)", "note": "The mean Hall coefficient's sign depends on the scattering: r²SCAN's for equal paths is the opposite of that for the phonons' own scattering in RPBE, and so may be wrong.", "r²SCAN": 0.933, "PBEsol": 0.899, "LAK": 0.823, "HSE06": 0.592, "r²SCAN with spin–orbit coupling": 0.932}, {"member": "ZrB2 (P6/mmm)", "r²SCAN": -19.8, "PBEsol": -20.8, "LAK": -18.4, "HSE06": -18.3, "r²SCAN with spin–orbit coupling": -20.0}, {"member": "NbB2 (P6/mmm)", "r²SCAN": -1.11, "PBEsol": -1.12, "LAK": -1.14, "HSE06": -1.1, "r²SCAN with spin–orbit coupling": -1.14}, {"member": "LuB2 (P6/mmm)", "note": "In r²SCAN its bands' parts of the mean Hall coefficient for equal paths nearly cancel, so unequal scattering could change even its sign.", "r²SCAN": 0.551, "PBEsol": 0.594, "LAK": 0.387, "HSE06": 0.245, "r²SCAN with spin–orbit coupling": 0.551}, {"member": "HfB2 (P6/mmm)", "r²SCAN": -17.3, "PBEsol": -18.2, "LAK": -15.7, "HSE06": -16.0, "r²SCAN with spin–orbit coupling": -19.1}, {"member": "TaB2 (P6/mmm)", "r²SCAN": -1.09, "PBEsol": -1.1, "LAK": -1.09, "HSE06": -1.09, "r²SCAN with spin–orbit coupling": -1.12}], "agreement": {"margin": 0.05, "all methods": {"on_each_member's_sign": {"agree": 11, "disagree": 0}, "on_each_pair's_order": {"agree": 50, "disagree": 1, "too_close_to_tell": 4}}, "PBEsol against r²SCAN": {"on_each_member's_sign": {"agree": 11, "disagree": 0}, "on_each_pair's_order": {"agree": 52, "disagree": 0, "too_close_to_tell": 3}, "mean_difference": -0.276, "mean_absolute_difference_as_percent_of_the_mean_size": 4.5, "mean_absolute_difference_in_changes_between_members_as_percent_of_their_mean_size": 4.3}, "LAK against r²SCAN": {"on_each_member's_sign": {"agree": 11, "disagree": 0}, "on_each_pair's_order": {"agree": 52, "disagree": 0, "too_close_to_tell": 3}, "mean_difference": 0.485, "mean_absolute_difference_as_percent_of_the_mean_size": 8.9, "mean_absolute_difference_in_changes_between_members_as_percent_of_their_mean_size": 9.4}, "HSE06 against r²SCAN": {"on_each_member's_sign": {"agree": 11, "disagree": 0}, "on_each_pair's_order": {"agree": 50, "disagree": 1, "too_close_to_tell": 4}, "mean_difference": 0.506, "mean_absolute_difference_as_percent_of_the_mean_size": 10.7, "mean_absolute_difference_in_changes_between_members_as_percent_of_their_mean_size": 11.5}, "r²SCAN with spin–orbit coupling against r²SCAN": {"on_each_member's_sign": {"agree": 6, "disagree": 0}, "on_each_pair's_order": {"agree": 14, "disagree": 0, "too_close_to_tell": 1}, "mean_difference": -0.343, "mean_absolute_difference_as_percent_of_the_mean_size": 5.1, "mean_absolute_difference_in_changes_between_members_as_percent_of_their_mean_size": 6.1}}}, {"quantity": "the mean weak-field Hall coefficient at 295 K, for the phonons' own scattering, in 1e-10 m³/C", "methods_and_checks": ["Plane-wave PAW DFT, on perfect crystals at zero pressure, some of which may really be disordered, or stable only at another pressure or temperature. The main method is r²SCAN. The linearised Boltzmann equation was solved at 295 K, at each functional's own 0 K lattice and without spin–orbit coupling, with harmonic phonons and their couplings from density-functional perturbation theory. It leaves out thermal expansion, anharmonicity, defects and all other scattering. The mean is a third of the Hall tensor's trace, and is negative for electrons. Our Hall coefficients missed their lab check, which was fixed beforehand for equal paths. In 15 nonmagnetic compounds at room temperature, two of them silicides and none an aluminide, the main method's differed from the measured ones by a median 59%, with one sign wrong, and 5 of 14 elements' signs were wrong too. For equal times the compounds' differed by 57%, with no sign wrong. With the phonons' own scattering they differed by 39%, with no sign wrong, in the 14 that gave a value. Most of the measurements are of films or were read off figures, and three doubtful ones were left out. Other studies of three of our worst misses, which we looked for only afterwards, differ from those used by up to tenfold and lie nearer to ours, so these figures may overstate our errors up to twofold."], "members": [{"member": "MgB2 (P6/mmm)", "note": "In PBEsol the program warned that its phonons hadn't converged with their meshes.", "r²SCAN": 0.258, "PBEsol": 0.272, "RPBE": 0.249}, {"member": "AlB2 (P6/mmm)", "r²SCAN": -0.974, "PBEsol": -1.1, "RPBE": -1.16}, {"member": "ScB2 (P6/mmm)", "r²SCAN": 0.551, "PBEsol": 0.428, "RPBE": 0.418}, {"member": "TiB2 (P6/mmm)", "r²SCAN": -27.0, "PBEsol": -29.9, "RPBE": -28.2}, {"member": "VB2 (P6/mmm)", "note": "In HSE06 the program warned of a possible lower state, with a gap or unpaired spins, though true metals can get that warning too. None was searched for.", "r²SCAN": -0.276, "PBEsol": -0.356, "RPBE": -0.303}, {"member": "YB2 (P6/mmm)", "note": "With the phonons' scattering, the methods disagree on the mean Hall coefficient's sign.", "r²SCAN": -0.007, "PBEsol": 0.072, "RPBE": -0.108}, {"member": "ZrB2 (P6/mmm)", "r²SCAN": -20.2, "PBEsol": -20.9, "RPBE": -21.1}, {"member": "NbB2 (P6/mmm)", "r²SCAN": -0.933, "PBEsol": -0.901, "RPBE": -0.945}, {"member": "LuB2 (P6/mmm)", "r²SCAN": 0.206, "PBEsol": 0.415, "RPBE": 0.185}, {"member": "HfB2 (P6/mmm)", "r²SCAN": -17.5, "PBEsol": -18.4, "RPBE": -18.0}, {"member": "TaB2 (P6/mmm)", "r²SCAN": -1.03, "PBEsol": -0.998, "RPBE": -1.08}], "agreement": {"margin": 0.05, "all methods": {"on_each_member's_sign": {"agree": 10, "disagree": 1}, "on_each_pair's_order": {"agree": 51, "disagree": 2, "too_close_to_tell": 2}}, "PBEsol against r²SCAN": {"on_each_member's_sign": {"agree": 10, "disagree": 0, "too_close_to_tell": 1}, "on_each_pair's_order": {"agree": 51, "disagree": 2, "too_close_to_tell": 2}, "mean_difference": -0.406, "mean_absolute_difference_as_percent_of_the_mean_size": 7.5, "mean_absolute_difference_in_changes_between_members_as_percent_of_their_mean_size": 8.0}, "RPBE against r²SCAN": {"on_each_member's_sign": {"agree": 10, "disagree": 0, "too_close_to_tell": 1}, "on_each_pair's_order": {"agree": 53, "disagree": 1, "too_close_to_tell": 1}, "mean_difference": -0.285, "mean_absolute_difference_as_percent_of_the_mean_size": 4.6, "mean_absolute_difference_in_changes_between_members_as_percent_of_their_mean_size": 4.1}}}, {"quantity": "the transverse magnetoresistance at 295 K, in 10 T and for a path of 10 nm, in %", "methods_and_checks": ["Plane-wave PAW DFT, on perfect crystals at zero pressure, some of which may really be disordered, or stable only at another pressure or temperature. The main method is r²SCAN. Every method takes the main one's 0 K lattice. The transport is semiclassical, and the scattering isn't calculated: all states are assumed to have equal paths. It's a mean over three axes at right angles, and has no lab check."], "members": [{"member": "MgB2 (P6/mmm)", "r²SCAN": 0.23, "PBEsol": 0.22, "LAK": 0.23, "HSE06": 0.24}, {"member": "AlB2 (P6/mmm)", "r²SCAN": 0.2, "PBEsol": 0.19, "LAK": 0.2, "HSE06": 0.2}, {"member": "ScB2 (P6/mmm)", "r²SCAN": 0.32, "PBEsol": 0.32, "LAK": 0.33, "HSE06": 0.31}, {"member": "TiB2 (P6/mmm)", "r²SCAN": 2.8, "PBEsol": 2.8, "LAK": 2.5, "HSE06": 2.3}, {"member": "VB2 (P6/mmm)", "note": "In HSE06 the program warned of a possible lower state, with a gap or unpaired spins, though true metals can get that warning too. None was searched for.", "r²SCAN": 0.37, "PBEsol": 0.36, "LAK": 0.38, "HSE06": 0.38}, {"member": "YB2 (P6/mmm)", "r²SCAN": 0.31, "PBEsol": 0.31, "LAK": 0.32, "HSE06": 0.31, "r²SCAN with spin–orbit coupling": 0.31}, {"member": "ZrB2 (P6/mmm)", "r²SCAN": 1.9, "PBEsol": 2.0, "LAK": 1.9, "HSE06": 1.8, "r²SCAN with spin–orbit coupling": 1.9}, {"member": "NbB2 (P6/mmm)", "r²SCAN": 1.0, "PBEsol": 1.0, "LAK": 1.1, "HSE06": 1.0, "r²SCAN with spin–orbit coupling": 0.97}, {"member": "LuB2 (P6/mmm)", "r²SCAN": 0.31, "PBEsol": 0.31, "LAK": 0.31, "HSE06": 0.3, "r²SCAN with spin–orbit coupling": 0.31}, {"member": "HfB2 (P6/mmm)", "r²SCAN": 1.8, "PBEsol": 1.8, "LAK": 1.7, "HSE06": 1.7, "r²SCAN with spin–orbit coupling": 1.6}, {"member": "TaB2 (P6/mmm)", "r²SCAN": 1.1, "PBEsol": 1.1, "LAK": 1.2, "HSE06": 1.2, "r²SCAN with spin–orbit coupling": 0.89}], "agreement": {"margin": 0.01, "all methods": {"on_each_member's_sign": {"agree": 11, "disagree": 0}, "on_each_pair's_order": {"agree": 51, "disagree": 1, "too_close_to_tell": 3}}, "PBEsol against r²SCAN": {"on_each_member's_sign": {"agree": 11, "disagree": 0}, "on_each_pair's_order": {"agree": 52, "disagree": 0, "too_close_to_tell": 3}, "mean_difference": 0.00636, "mean_absolute_difference_as_percent_of_the_mean_size": 1.3, "mean_absolute_difference_in_changes_between_members_as_percent_of_their_mean_size": 2.3}, "LAK against r²SCAN": {"on_each_member's_sign": {"agree": 11, "disagree": 0}, "on_each_pair's_order": {"agree": 52, "disagree": 0, "too_close_to_tell": 3}, "mean_difference": -0.0155, "mean_absolute_difference_as_percent_of_the_mean_size": 6.1, "mean_absolute_difference_in_changes_between_members_as_percent_of_their_mean_size": 10.8}, "HSE06 against r²SCAN": {"on_each_member's_sign": {"agree": 11, "disagree": 0}, "on_each_pair's_order": {"agree": 52, "disagree": 0, "too_close_to_tell": 3}, "mean_difference": -0.0545, "mean_absolute_difference_as_percent_of_the_mean_size": 8.1, "mean_absolute_difference_in_changes_between_members_as_percent_of_their_mean_size": 14.4}, "r²SCAN with spin–orbit coupling against r²SCAN": {"on_each_member's_sign": {"agree": 6, "disagree": 0}, "on_each_pair's_order": {"agree": 13, "disagree": 1, "too_close_to_tell": 1}, "mean_difference": -0.0733, "mean_absolute_difference_as_percent_of_the_mean_size": 6.9, "mean_absolute_difference_in_changes_between_members_as_percent_of_their_mean_size": 13.4}}}]}